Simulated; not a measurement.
{"formula": "Co4B6O13", "space_group": "I-43m", "property": "lattice thermal conductivity", "of": {"temperature_K": 300}, "method": {"name": "the phonons' Boltzmann equation with three-phonon, four-phonon and isotope scattering but none by spins, and wave-like tunnelling between branches, on forces from r²SCAN+U", "program": "The DFT code, phono3py 4.13 and FourPhonon 1.3, with our own scripts for the force constants and the isotopes' scattering", "known_error": "In our test of r²SCAN near 300 K on 44 crystals that are bonded in three dimensions, it lay typically 13% above single crystals' measured values and 50% above polycrystals', and one in ten was off by a factor of 2. None of those was a metal or a magnet, or held hydrogen. Our tests used an earlier version of our scripts."}, "notes": ["The crystal is taken as perfectly ordered, and any mixing of its elements on one kind of site, as in a solid solution, would usually lower the conductivity, and greatly if their masses differ widely.", "The conductivity is a mean over directions, for the perfect lattice as it is at 0 K, whether or not that survives to this temperature.", "The force constants were fitted to the forces in 48 randomly displaced supercells, with Born charges found by perturbation theory with PBEsol+U, on the crystal as relaxed in that, with a U of 3.32 eV on Co.", "The strongest bonds set the cubic forces' share, which says little of a loosely held atom.", "The carriers' medians are weighted by the heat that each mode carries, and that of the free path needn't be the product of the other two. These medians follow whichever modes still carry the heat, so more scattering can raise them.", "Branches are counted from the lowest at each wavevector.", "The phonons' mesh has 343 wavevectors, and a listed mode's share of the heat is that of all its equivalent wavevectors together. The modes nearest Γ also stand for the longer waves that the mesh misses, so their shares, and those of the lowest frequencies, depend on the mesh.", "Tunnelling between branches is in the conductivity, and is left out of the shares of the heat and of the medians.", "The grains' walls are taken to scatter every phonon.", "An element's sites are numbered in the order in which the structure lists them.", "The heat capacity and the diffusivity too are the vibrations' alone.", "Wavevectors q are in the reciprocal axes of the conventional cell.", "The remaining notes are on the crystal's structure and ground state.", "In our tests on oxides, the gap in r²SCAN with a U missed measured ones by 0.5 eV on average, and was about as often too wide as too narrow.", "r²SCAN+U can choose the wrong magnetic order, or give one to a crystal that really has none."], "values": {"conductivity_W_per_m_K": 38, "isotopically_pure_conductivity_W_per_m_K": 39, "conductivity_in_100_nm_grains_W_per_m_K": 12, "frequency_below_which_heat_is_carried_in_100_nm_grains_cm-1": {"50%": 116, "90%": 502}, "percent_of_heat_by_the_lowest_three_branches_in_100_nm_grains": 69, "lattice_thermal_diffusivity_mm2_per_s": 15, "isochoric_heat_capacity_MJ_per_m3_K": 2.53, "heat_carriers": {"median_free_path_nm": null, "median_speed_km_per_s": 4.4, "median_lifetime_ps": null, "percent_of_heat_capacity_that_carries_half_the_heat": null}, "frequency_below_which_heat_is_carried_cm-1": {"50%": 77, "90%": 156}, "percent_of_heat_by_frequency_cm-1": {"0 to 50": 27, "50 to 100": 39, "100 to 150": 24, "150 to 200": 3, "200 to 250": 2, "250 to 300": 1, "300 to 350": 1, "over 350": 4}, "percent_of_heat_by_branch": {"1": 36, "2": 30, "3": 24, "4": 1, "5": 0, "6": 0, "7 to 69": 9}, "modes_that_carry_the_most_heat": [{"branch": 1, "at": "q = (1/7, 1/7, 0)", "equivalent_wavevectors": 12, "frequency_cm-1": 41, "speed_km_per_s": 4.5, "lifetime_ps": null, "percent_of_heat": null}, {"branch": 2, "at": "q = (1/7, 1/7, 0)", "equivalent_wavevectors": 12, "frequency_cm-1": 44, "speed_km_per_s": 4.8, "lifetime_ps": null, "percent_of_heat": null}, {"branch": 3, "at": "q = (1/7, 1/7, 0)", "equivalent_wavevectors": 12, "frequency_cm-1": 80, "speed_km_per_s": 8.5, "lifetime_ps": null, "percent_of_heat": null}, {"branch": 1, "at": "q = (2/7, 1/7, 1/7)", "equivalent_wavevectors": 24, "frequency_cm-1": 71, "speed_km_per_s": 4.3, "lifetime_ps": null, "percent_of_heat": null}, {"branch": 3, "at": "q = (2/7, 1/7, 1/7)", "equivalent_wavevectors": 24, "frequency_cm-1": 132, "speed_km_per_s": 7.3, "lifetime_ps": null, "percent_of_heat": null}, {"branch": 2, "at": "q = (2/7, 1/7, 1/7)", "equivalent_wavevectors": 24, "frequency_cm-1": 73, "speed_km_per_s": 4.4, "lifetime_ps": null, "percent_of_heat": null}, {"branch": 1, "at": "q = (3/7, 2/7, 1/7)", "equivalent_wavevectors": 48, "frequency_cm-1": 103, "speed_km_per_s": 3.3, "lifetime_ps": null, "percent_of_heat": null}, {"branch": 3, "at": "q = (2/7, 0, 0)", "equivalent_wavevectors": 6, "frequency_cm-1": 108, "speed_km_per_s": 7.9, "lifetime_ps": null, "percent_of_heat": null}], "heat_capacity_weighted_anharmonic_linewidth_percent_of_frequency": 0.71, "cubic_forces_at_classical_thermal_displacements_percent_of_harmonic": 11, "four_phonon_percent_of_heat_carrying_phonons_scattering": 3, "tunnelling_percent_of_conductivity": 2}, "structure": {"cell": {"a": 7.488}, "sites": [["Co", "8c", 0.1536, 0.1536, 0.1536], ["B", "12d", 0.25, 0.5, 0], ["O", "2a", 0, 0, 0], ["O", "24g", 0.1409, 0.1409, 0.4171]], "relaxed_in": "r²SCAN+U (U = 2.3 eV on Co)", "starting_structure": "a measured one from the Crystallography Open Database"}, "ground_state": {"method": "r²SCAN+U", "program": "dft", "energy_above_hull_meV_per_atom": 0, "magnetic_order": "antiferromagnetic"}, "notes_on_the_results": {"notes": ["The isotopes' scattering is by Tamura's formula, with each atom's density of modes from our own sum over 14,492 wavevectors, in place of phono3py's widths.", "The forces are those of the antiferromagnetic state that was calculated, at 0 K. Its spins or orbitals then have less symmetry than the crystal, so the fit averages the force constants over their domains, and misses the harmonic forces by 0.8%. Heat that the spins carry is left out, and so is their scattering of phonons. That scattering would lower the lattice's part, above all where the spins are disordered. In our test at 300 K, MnF₂, MnO and MnTe, and NiO and Fe₂O₃ with a U, came out at 0.7 to 1.4 times their measured conductivities, but Cr₂O₃ at 3.4 times.", "The conductivity may not be converged, since the mesh of phonons has only 343 wavevectors.", "In a piezoelectric crystal single modes' lifetimes are sensitive to the dynamical quadrupoles, which are left out. So the listed modes have no lifetimes or shares of the heat, and only the speed is given for the carriers.", "The conductivity would be 3% higher without four-phonon scattering, and unchanged in the relaxation-time approximation.", "Our own correction for the longest sound waves, which phono3py's mesh samples poorly, gives 21% of the conductivity.", "Tunnelling isn't calculated again for the mean values without four-phonon scattering, with one isotope of each element and in grains, but is held at 0.73 W/(m K).", "By the fitted force constants, the lowest optical mode at Γ is 154 cm⁻¹, with 78% of its kinetic energy on Co and 19% on O (19% on O2); and the lowest mode of the waves that double the cell, at N, is 118 cm⁻¹, with 60% of its kinetic energy on Co, 30% on O (30% on O2) and 10% on B.", "A separate calculation of its harmonic spectrum, by frozen waves, found no imaginary mode at its own wavevectors."]}, "run_times": {"this_property": ["Drawing of randomly displaced supercells: 2 s on 4 vCPUs (AMD EPYC).", "r²SCAN+U single point, 52 runs (spin-polarised): from 16 s (69 atoms, 4 k-points) to 77 s (115 atoms, 9 k-points) on 16 vCPUs (AMD EPYC), summing to 28 min.", "PBEsol+U single point, 4 runs (23 atoms, spin-polarised): from 11 s (3×3×3 k-mesh, light settings) to 20 s (4×4×4 k-mesh) on 4 vCPUs (AMD EPYC), summing to 60 s.", "PBEsol+U single point (23 atoms, 192 k-points, spin-polarised): 21 s on 16 vCPUs (AMD EPYC).", "PBEsol+U search for the lowest filling of the orbitals, 2 runs (23 atoms, spin-polarised, light settings): 12 s (16 k-points) and 34 s (3×3×3 k-mesh) on 4 vCPUs (AMD EPYC).", "PBEsol+U relaxation (23 atoms, 4×4×4 k-mesh, spin-polarised, 6 steps): 17 s on 16 vCPUs (AMD EPYC).", "PBEsol+U single point with band energies, 2 runs (23 atoms, 192 k-points, spin-polarised): 27 s (bands at 57 k-points) and 32 s (bands at 27 k-points) on 16 vCPUs.", "PBEsol+U DFPT permittivity and Born charges with their ground state (23 atoms, 45 k-points, spin-polarised): 1.9 min on 16 vCPUs (AMD EPYC).", "phono3py and FourPhonon, phonon Boltzmann transport with three-phonon scattering and randomly sampled four-phonon processes, after a fit of force constants to given forces (23 atoms, 343 three-phonon q-points): 2.1 min on 16 vCPUs (AMD EPYC).", "Together these used 9.0 vCPU-hours."]}}